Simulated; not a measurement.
{"formula": "Sc4NiRu2Zn", "space_group": "R-3m", "property": "Mössbauer parameters", "of": {"nucleus": "99Ru"}, "method": {"name": "r²SCAN", "program": "dft", "known_error": "In our tests its isomer shifts missed 11 measured ones by 0.06 mm/s on average, of a range of 1.9."}, "notes": ["The parameters are for atoms at rest. Velocities are for the γ ray of 89.4 keV. The coupling is eQVzz, for the excited level's tabulated quadrupole moment Q of +231 mb (Stone, IAEA, INDC(NDS)-0833, 2021).", "The isomer shift is against Ru metal, from the density at the nucleus by a straight line that is fitted to the measured shifts of 11 sites. Four of those are complex ions, which we calculated in salts of our own choice. We haven't compared this nucleus's calculated couplings with measured ones."], "structure": {"cell": {"a": 4.535, "c": 22.279}, "sites": [["Sc", "6c", 0, 0, 0.1219], ["Sc", "6c", 0, 0, 0.3727], ["Ni", "3a", 0, 0, 0], ["Ru", "6c", 0, 0, 0.2496], ["Zn", "3b", 0, 0, 0.5]], "relaxed_in": "r²SCAN", "starting_structure": "a calculated one from the Alexandria database"}, "values": {"sites": {"Ru": {"isomer_shift_mm_per_s": 0.11, "quadrupole_coupling_mm_per_s": -0.08, "Vzz_1e21_V_per_m2": -1.06, "asymmetry": 0, "Vzz_axis": "along c (towards a neighbouring Sc)"}}}, "ground_state": {"method": "r²SCAN", "program": "dft", "energy_above_hull_meV_per_atom": 26, "magnetic_order": "none"}, "notes_on_the_results": {"notes": ["By Löwdin's projections, Ru's d orbitals hold 7.67 electrons, and dxy + dx²−y² − (dxz + dyz)/2 − dz² is 0.00, with z along the axis of Vzz. These counts move charge from anions to cations, so they compare only between sites with like neighbours, and to about 0.03 electron. A positive imbalance makes Vzz more positive, but uneven p orbitals, which aren't counted, often outweigh it."]}, "run_times": {"this_property": ["r²SCAN single point with electric field gradients (8 atoms, 2,916 k-points): 19 s on 16 vCPUs (AMD EPYC).", "r²SCAN single point with electric field gradients (8 atoms, 1,372 k-points): 21 s on 4 vCPUs (AMD EPYC).", "r²SCAN single point (8 atoms, 864 k-points): 26 s on 4 vCPUs (AMD EPYC).", "Together these used 8.2 vCPU-minutes."]}}